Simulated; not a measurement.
{"formula": "CsMnNpS3", "space_group": "P2_1/m", "property": "orbital make-up of the electronic states", "method": {"name": "r²SCAN+rVV10, with Löwdin's projections of the states", "program": "our DFT code", "known_error": "In our tests on 61 crystals, our DFT code and VASP agreed within 0.05 eV on a centre and 1 point on a share nine times in ten, but another choice of orbitals often changes a share by 10 to 60% of itself, and typically moves a centre by 0.1 eV, or by 0.3 for an early metal's d and 0.7 for a metal's p."}, "notes": ["Our DFT code projects the states on free atoms' orbitals, made orthogonal by Löwdin's method, and our own script averages over energy, so counts and shares are approximate.", "A shell's centre is the mean energy of the middle 80% of its filled states, over all its element's atoms, and its marks are the means around their 10% and 90% points. Its count includes its share of the bonds, so a formally empty shell has one too.", "Energies are from the valence-band top, and states are counted down to −12 eV, or −17 for Cs 5p, Np 6d and S 3p. A shell may have gaps between its marks, so its centre is a mean and needn't be a level. Weight in a distant band can pull a mark far out, and the centre too.", "In reality the 5f states of Np are much changed by spin–orbit coupling and by correlation, which are left out, so their figures are only a rough guide.", "The shares of the highest filled and the lowest empty state are means over any states that are degenerate with them. Those within 0.3 eV can differ, since a flatter band nearby can outweigh that state.", "The rest of the states lies in shells that aren't named, such as most elements' outer s, or in no orbital, as between the atoms. Most metals' empty p shells aren't projected on, so their neighbours' counts and shares take in part of that weight.", "The empty d shell of Cs isn't projected on, so the other atoms' shares take in part of that weight.", "The d shell of Np is wide enough to take in part of the neighbours' states, so its weight in the filled states can be too high.", "These states are calculated without spin–orbit coupling, which would split Cs 5p.", "The remaining notes are on the crystal's structure and ground state.", "A partly filled 5f shell has several states in r²SCAN, and a calculation can end in one that is up to 0.1 eV per atom above the lowest, with another gap and another ranking of the magnetic orders.", "The ground state's moments on neptunium are the spins alone, without the orbital moments that spin–orbit coupling brings. The real moments on neptunium, and their order, may be quite different, or they may vanish.", "r²SCAN puts the filled 5f levels of neptunium too high and the empty ones too low, so the real gap may be much wider than r²SCAN's.", "With spin–orbit coupling a gap in r²SCAN+rVV10 is usually too narrow, so it needn't be nearer the real one than the gap without.", "r²SCAN+rVV10 can choose the wrong magnetic order, or give one to a crystal that really has none."], "structure": {"cell": {"a": 9.371, "b": 4.113, "c": 9.735, "beta": 109.25}, "sites": [["Cs", "2e", 0.2073, 0.25, 0.2376], ["Mn", "2e", 0.0788, 0.25, 0.602], ["Np", "2e", 0.6692, 0.25, 0.1462], ["S", "2e", 0.126, 0.25, 0.8532], ["S", "2e", 0.53, 0.25, 0.8485], ["S", "2e", 0.8179, 0.25, 0.4605]], "relaxed_in": "r²SCAN+rVV10", "starting_structure": "a calculated one from the Alexandria database"}, "values": {"filled_shells": {"Cs 5p": {"electrons_per_atom": 6.0, "centre_eV": -9.4, "lower_mark_eV": -9.7, "upper_mark_eV": -9.1}, "Mn 3d": {"electrons_per_atom": 5.4, "centre_eV": -3.7, "lower_mark_eV": -5.3, "upper_mark_eV": -1.9}, "Np 6d": {"electrons_per_atom": 2.0, "centre_eV": null, "lower_mark_eV": null, "upper_mark_eV": -2.4}, "Np 5f": {"electrons_per_atom": 4.2, "centre_eV": -0.8, "lower_mark_eV": -2.4, "upper_mark_eV": -0.5}, "S 3p": {"electrons_per_atom": 4.8, "centre_eV": -3.61, "lower_mark_eV": -5.3, "upper_mark_eV": -2.2}}, "shares_within_0.3_eV_of_the_valence_band_top_percent": {"Np 5f": 73, "S 3p": 18, "Np 6d": 4, "Mn 3d": 3, "the rest": 2}, "shares_within_0.3_eV_of_the_conduction_band_bottom_percent": {"Mn 3d": 42, "Np 6d": 29, "S 3p": 9, "Np 5f": 9, "the rest": 11}, "shares_of_the_highest_filled_state_percent": {"Np 5f": 72, "S 3p": 22, "Mn 3d": 4, "Np 6d": 1, "the rest": 1}, "shares_of_the_lowest_empty_state_percent": {"Mn 3d": 40, "Np 6d": 33, "S 3p": 10, "Np 5f": 4, "the rest": 13}}, "ground_state": {"method": "r²SCAN+rVV10", "program": "our DFT code", "energy_above_hull_meV_per_atom": 28, "magnetic_order": "antiferromagnetic"}, "notes_on_the_results": {"notes": ["Part of Np 6d lies far down, among the s bands, which pull its lower mark down to −13.1 eV, and can pull its centre too, which comes out at −5.06 eV, so neither is given as a value.", "The highest energy at which Cs 5p holds most of the states is −9.04 eV, and the next band begins 2.95 eV above that."]}, "run_times": {"this_property": ["Our DFT code, r²SCAN+rVV10 single point with density of states (12 atoms, 112 k-points, 588-point k-mesh for the density of states, spin-polarised): 8.7 min on 16 vCPUs (Intel Xeon)."]}}